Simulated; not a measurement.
{"formula": "HoAu2Si2", "space_group": "I4/mmm", "property": "Bader charges", "method": {"name": "r²SCAN, with Bader's analysis of the density", "program": "our DFT code", "known_error": "In our tests on ten compounds of lanthanides with 4f in the core, our DFT code's charge on the lanthanide was 0.03 to 0.08 e higher than VASP's, and no other element's differed by more."}, "notes": ["A Bader charge is not an oxidation state: in a salt it's usually smaller, and in an alloy it also counts how the atoms share the space.", "Our own script averages the atoms' charges, and gives any maximum of the density on a bond between two like atoms of a non-metal or metalloid to those atoms.", "Electrons between the atoms, as in an electride, count as an atom's unless the density has a maximum there.", "The values leave out spin–orbit coupling.", "The remaining notes are on the crystal's structure and ground state.", "Ho is calculated as trivalent, with its 4f electrons held in the core, so their moment and levels are left out. Its PAW file is pslibrary's, regenerated with an added f projector that was set by agreement with VASP.", "The ground state's values with spin–orbit coupling are our DFT code's without it, plus the changes that VASP finds in r²SCAN, since our DFT code can't add it with our PAW files that hold 4f electrons in the core."], "structure": {"cell": {"a": 4.233, "c": 10.156}, "sites": [["Ho", "2a", 0, 0, 0], ["Au", "4d", 0, 0.5, 0.25], ["Si", "4e", 0, 0, 0.3878]], "relaxed_in": "r²SCAN", "starting_structure": "a calculated one from the Materials Project"}, "values": {"mean_charges_e": {"Ho": 1.7, "Au": -0.96, "Si": 0.11}, "mean_basin_volumes_Å3": {"Ho": 16.6, "Au": 21.6, "Si": 15.6}}, "ground_state": {"method": "r²SCAN", "program": "our DFT code", "energy_above_hull_meV_per_atom": 14, "magnetic_order_without_4f_moments": "none"}, "run_times": {"this_property": ["Our DFT code, r²SCAN single point with Bader charges (5 atoms, 972 k-points): 16 s on 4 vCPUs (Intel Xeon)."]}}